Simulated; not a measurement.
{"formula": "SrCr5S8", "space_group": "Cm", "property": "Bader charges", "method": {"name": "r²SCAN, with Bader's analysis of the density", "program": "our DFT code", "known_error": "In our tests on over 100 crystals, our DFT code's and VASP's mean charges of an element differed by 0.01 e in the median, and by about 0.3 e at most, in perchlorates, where our DFT code's match a calculation with all the electrons."}, "notes": ["Sites are numbered by element in the order of the structure's list, and are given only where an element's atoms differ by 0.05 e or more.", "A Bader charge is not an oxidation state: in a salt it's usually smaller, and in an alloy it also counts how the atoms share the space.", "Our own script averages the atoms' charges, and gives any maximum of the density on a bond between two like atoms of a non-metal or metalloid to those atoms.", "Electrons between the atoms, as in an electride, count as an atom's unless the density has a maximum there.", "The remaining notes are on the crystal's structure and ground state.", "Without a U, r²SCAN can turn an insulating sulfide or selenide with moments into a metal, as r²SCAN did GaV₄S₈ in our tests, though most such metals had no gap in HSE06 either.", "r²SCAN can give a metal moments that are too large, or that the real one lacks, and can choose the wrong order.", "r²SCAN's large moments on Cr made several metals' volumes over 5% too large in our tests."], "caution": "The crystal's structure or ground state is in some doubt; see the notes after the results.", "structure": {"cell": {"a": 17.784, "b": 3.552, "c": 8.408, "beta": 106.62}, "sites": [["Sr", "2a", 0, 0, 0], ["Cr", "2a", 0.1325, 0, 0.4738], ["Cr", "2a", 0.1852, 0, 0.8495], ["Cr", "2a", 0.478, 0, 0.5098], ["Cr", "2a", 0.774, 0, 0.1764], ["Cr", "2a", 0.8223, 0, 0.5458], ["S", "2a", 0.053, 0, 0.6645], ["S", "2a", 0.2428, 0, 0.3588], ["S", "2a", 0.3135, 0, 0.0298], ["S", "2a", 0.4005, 0, 0.7081], ["S", "2a", 0.552, 0, 0.3092], ["S", "2a", 0.6441, 0, 0.0028], ["S", "2a", 0.713, 0, 0.6645], ["S", "2a", 0.9021, 0, 0.3633]], "relaxed_in": "r²SCAN", "starting_structure": "a calculated one from the Alexandria database"}, "values": {"mean_charges_e": {"Sr": 1.56, "Cr": 1.37, "S": -1.05}, "charges_of_unlike_sites_e": {"Cr1": 1.34, "Cr2": 1.35, "Cr3": 1.41, "Cr4": 1.39, "Cr5": 1.38, "S1": -1.05, "S2": -1.04, "S3": -0.97, "S4": -1.1, "S5": -1.15, "S6": -1.1, "S7": -1.03, "S8": -0.97}, "mean_basin_volumes_Å3": {"Sr": 19.6, "Cr": 9.8, "S": 23.3}}, "ground_state": {"method": "r²SCAN", "program": "our DFT code", "energy_above_hull_meV_per_atom": 35, "magnetic_order": "ferrimagnetic", "kind_of_order_is_decided_in_this_method": false}, "notes_on_the_results": {"notes": ["The remaining notes are on the crystal's structure and ground state.", "The magnetic order is undecided, since the lowest states are too close to rank with confidence.", "The ground state's Fermi level lies about 0.3 eV above a gap of about 0.6 eV, with 1 electron between them for every 14 atoms."]}, "run_times": {"this_property": ["Our DFT code, r²SCAN single point with Bader charges (14 atoms, 480 k-points, spin-polarised): 2.1 min on 16 vCPUs (AMD EPYC)."]}}